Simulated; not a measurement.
{"formula": "ErBiCl6", "space_group": "C2", "property": "refractive index and optical absorption", "method": {"name": "r²SCAN+rVV10 by independent particles, moved to HSE06's gap, without excitons, local fields, phonons or spin–orbit coupling", "program": "Our DFT code (and our DFT code for the ground state's spin–orbit coupling)", "known_error": "We have no test with 4f electrons held in the core, and in our tests on 54 other crystals with direct gaps over 1.2 eV, it missed the refractive index measured below the gap by 3% on average."}, "notes": ["Local fields would lower the index and the absorption most for light polarised perpendicular to its layers. In our tests on four layered semiconductors, that index less the one within the layers was 0.2 to 0.6 too high, so a large birefringence may be half the real one, and a small one many times too small or of the wrong sign. If p, d or f levels of Bi form a band edge, spin–orbit coupling mixes them, which can shrink the spread between polarisations. The 4f electrons of Er are held in the core, so every transition from or to them is missing, and the real crystal can absorb light below these onsets.", "The onsets share the error of HSE06's gap. In our tests on 56 compounds of Tl, Pb or Bi, HSE06 without spin–orbit coupling missed the measured gap by 0.5 eV on average, and was usually too wide.", "Coordinates of k are in the reciprocal axes of the conventional cell.", "The remaining notes are on the crystal's structure and ground state.", "Er is calculated as trivalent, with its 4f electrons held in the core, so their moment and levels are left out. Its PAW file is pslibrary's, regenerated with an added f projector that was set by agreement with VASP.", "Without spin–orbit coupling, the gap in r²SCAN+rVV10 of a compound of Pb, Bi or Po can be far wider than the real one, as it is in PbTe and Bi₂Te₃.", "With spin–orbit coupling a gap in r²SCAN+rVV10 is usually too narrow, so it needn't be nearer the real one than the gap without."], "structure": {"cell": {"a": 6.86, "b": 11.86, "c": 6.317, "beta": 111.05}, "sites": [["Er", "2a", 0, 0, 0], ["Bi", "2a", 0, 0.6677, 0], ["Cl", "4c", 0.2272, 0.8398, 0.2553], ["Cl", "4c", 0.2347, 0.0058, 0.7534], ["Cl", "4c", 0.2493, 0.155, 0.2495]], "relaxed_in": "r²SCAN+rVV10", "starting_structure": "a calculated one from the Open Quantum Materials Database"}, "values": {"refractive_index_at_long_wavelengths": 1.91, "electronic_permittivity": 3.64, "refractive_index_at_589_nm": 1.96, "refractive_index_at_589_nm_by_polarisation": {"perpendicular to the ab plane": 1.92, "along a": 1.98, "along b": 1.99}, "birefringence_at_long_wavelengths": 0.062, "birefringence_at_589_nm": 0.069, "abbe_number": 24, "onset_of_direct_absorption_at_1_per_μm_eV": 5.08, "onset_above_band_gap_eV": 0.04, "onset_of_direct_absorption_at_10_per_μm_eV": 5.13, "direct_absorption_at_589_nm_per_μm": 0, "efficiency_of_an_ideal_solar_cell_0.5_μm_thick_by_direct_absorption_percent": 0.0}, "ground_state": {"method": "r²SCAN+rVV10", "program": "Our DFT code, and our DFT code for spin–orbit coupling", "energy_above_hull_meV_per_atom": 18, "magnetic_order_without_4f_moments": "none"}, "notes_on_the_results": {"notes": ["Every transition is moved up by 0.59 eV, which makes the least direct gap 5.08 eV, as in HSE06. The band gap in HSE06 is 5.05 eV, and without phonons nothing is absorbed between the two.", "The transition across r²SCAN+rVV10's least direct gap, at a point near k = (0.18, 0.02, 0.24), is allowed: its Kane energy 2|p|²/m is 1.22 eV, as a mean over polarisations.", "Some polarisation reaches 1 per μm at 5.08 eV, and at 5.23 eV all of them do, a spread of 0.15 eV. The first polarisation lies nearly perpendicular to the ab plane and the last along b, 90° apart.", "Up to 12 eV, the mean ε₂, smoothed by 0.1 eV, has 5 peaks, of which the lowest in energy and the most prominent are 7.1 at 5.7 eV, 6.5 at 7.0 eV, 3.8 at 9.6 eV and 3.2 at 10.9 eV.", "The mean indices, the absorption, its onsets and the efficiency are from n and k averaged over the three principal polarisations, whose permittivities are the eigenvalues of the complex tensor. The electronic permittivity is the mean of those eigenvalues in the static limit, and so needn't be the mean index squared.", "Spin–orbit coupling, which is left out, narrows the least direct gap by an estimated 1.11 eV, and may move the onsets by as much. That estimate is from r²SCAN's gaps with and without the coupling, in our DFT code.", "The remaining notes are on the crystal's structure and ground state.", "The earlier builds can't add it with PAW files that hold 4f electrons in the core. The two runs' gaps are 3.30 eV with the coupling and 4.46 eV without it, and the gap that is given adds that change to the ground state's own."]}, "run_times": {"this_property": ["Our DFT code, HSE06 single point with band energies (8 atoms, 3×3×3 k-mesh, bands at 8 k-points): 44 s on 16 vCPUs (AMD EPYC).", "Our DFT code, r²SCAN+rVV10 single point with independent-particle optics (8 atoms, 80 k-points, 82 bands, k·p interpolation between the k-points): 77 s on 4 vCPUs (Intel Xeon).", "Our DFT code, r²SCAN+rVV10 single point with independent-particle optics (8 atoms, 80 k-points, 1 k-point for the optics, 26 empty bands): 31 s on 4 vCPUs (Intel Xeon).", "Together these used 19 vCPU-minutes."]}}